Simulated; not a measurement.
{"formula": "MgAg3In", "space_group": "P2_1/c", "property": "orbital make-up of the electronic states", "method": {"name": "r²SCAN, with Löwdin's projections of the states", "program": "our DFT code", "known_error": "In our tests on 61 crystals, our DFT code and VASP agreed within 0.05 eV on a centre and 1 point on a share nine times in ten, but another choice of orbitals often changes a share by 10 to 60% of itself, and typically moves a centre by 0.1 eV, or by 0.3 for an early metal's d and 0.7 for a metal's p."}, "notes": ["Our DFT code projects the states on free atoms' orbitals, made orthogonal by Löwdin's method, and our own script averages over energy, so counts and shares are approximate.", "A shell's centre is the mean energy of the middle 80% of its filled states, over all its element's atoms, and its marks are the means around their 10% and 90% points. Its count includes its share of the bonds, so a formally empty shell has one too.", "Energies are from the Fermi level, and states are counted down to −12 eV, or −17 for In 5s and In 5p. A shell may have gaps between its marks, so its centre is a mean and needn't be a level. Weight in a distant band can pull a mark far out, and the centre too.", "Densities of states are of both spins, and are converged to about 5%, except beside narrow peaks and in dips. Those at the Fermi level are averaged over about 0.1 eV, so beside a steep edge they take in its tail.", "These states are calculated without spin–orbit coupling, which would split In 5p."], "caution": "Some of these results are doubtful; see the notes after them.", "structure": {"cell": {"a": 7.398, "b": 5.676, "c": 9.29, "beta": 104.24}, "sites": [["Mg", "4e", 0.1521, 0.1782, 0.1755], ["Ag", "4e", 0.067, 0.6885, 0.1098], ["Ag", "4e", 0.3175, 0.0631, 0.4738], ["Ag", "4e", 0.4557, 0.6922, 0.7173], ["In", "4e", 0.2722, 0.5606, 0.4133]], "relaxed_in": "r²SCAN", "starting_structure": "a calculated one from the Alexandria database"}, "values": {"filled_shells": {"Ag 4d": {"electrons_per_atom": 9.8, "centre_eV": -5.18, "lower_mark_eV": -6.2, "upper_mark_eV": -4.1}, "In 5s": {"electrons_per_atom": 1.5, "centre_eV": -5.84, "lower_mark_eV": -8.2, "upper_mark_eV": -1.4}, "In 5p": {"electrons_per_atom": 2.9, "centre_eV": -3.06, "lower_mark_eV": -6.3, "upper_mark_eV": -0.5}}, "states_at_the_fermi_level_per_eV_per_atom": 0.31, "mean_states_per_eV_per_atom_in_ranges_from_the_fermi_level": {"−1.5 to 0 eV": 0.3, "−0.3 to 0 eV": 0.29, "0 to 0.3 eV": 0.27, "0 to 1.5 eV": 0.26}, "shares_at_the_fermi_level_percent": {"In 5p": 34, "Ag 4d": 8, "In 5s": 7, "the rest": 51}, "states_at_the_fermi_level_per_eV_per_atom_of_its_element": {"Ag 4d": 0.041, "In 5s": 0.1, "In 5p": 0.53}}, "ground_state": {"method": "r²SCAN", "program": "our DFT code", "energy_above_hull_meV_per_atom": 53, "magnetic_order": "none"}, "notes_on_the_results": {"notes": ["Within 1.5 eV of the Fermi level the density of states, per eV and atom and averaged over about 0.1 eV, is highest (0.32) at −1.30 eV. Within 1.5 eV of the Fermi level it is lowest (0.22) at +0.95 eV.", "The rest of the states lies in shells that aren't named, such as most elements' outer s, or in no orbital, as between the atoms. At the Fermi level it is so large that the named shells are a poor description. Most metals' empty p shells aren't projected on, so their neighbours' counts and shares take in part of that weight.", "The remaining notes are on the crystal's structure and ground state.", "Started from a learned potential's guess instead, DFT relaxes the crystal into another form, with space group P2_1/c and 18.64 Å³ per atom, which is 21 meV per atom lower, and which the energy above the hull doesn't count."]}, "run_times": {"this_property": ["Our DFT code, r²SCAN single point with density of states (20 atoms, 120 k-points, 864-point k-mesh for the density of states): 3.2 min on 16 vCPUs (Intel Xeon)."]}}